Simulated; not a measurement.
{"formula": "LiAuGa2Te4", "space_group": "I-4", "property": "effective masses", "method": {"name": "r²SCAN+rVV10 without spin–orbit coupling or phonons, as the bare bands' conductivity masses, averaged over each edge's carriers at 300 K", "program": "The DFT code and BoltzTraP2 26.3.1", "known_error": "In our tests against HSE06 with spin–orbit coupling, r²SCAN's mean masses were 8% off for the electrons of 12 semiconductors and 13% off for the holes of nine, which were mostly too light."}, "notes": ["A carrier's mass is the harmonic mean over directions.", "The distance to the next band is the least at one k-point, among the states within 0.1 eV of the edge.", "Spin–orbit coupling on its heavy atoms can change the masses markedly.", "The remaining notes are on the crystal's structure and ground state.", "Without spin–orbit coupling, a narrow gap in r²SCAN+rVV10 of a compound of Sb, Te, Hg or Tl can be too wide as well as too narrow.", "With spin–orbit coupling a gap in r²SCAN+rVV10 is usually too narrow, so it needn't be nearer the real one than the gap without."], "values": {"electron_mass_mₑ": 0.13, "electron_masses_by_direction_mₑ": {"in the ab plane": 0.12, "along c": 0.14}, "electron_density_of_states_mass_mₑ": 0.12, "effective_density_of_conduction_states_at_300_K_per_cm3": 1e+18, "conduction_bottom_at": "Γ", "distance_to_the_next_conduction_band_eV": 1.06, "hole_mass_mₑ": 0.56, "hole_density_of_states_mass_mₑ": 0.89, "effective_density_of_valence_states_at_300_K_per_cm3": 2.1e+19, "valence_top_at": "Γ", "distance_to_the_next_valence_band_eV": 0.01}, "structure": {"cell": {"a": 6.252, "c": 11.999}, "sites": [["Li", "2a", 0, 0, 0], ["Au", "2c", 0, 0.5, 0.25], ["Ga", "2b", 0, 0, 0.5], ["Ga", "2d", 0, 0.5, 0.75], ["Te", "8g", 0.2382, 0.252, 0.6237]], "relaxed_in": "r²SCAN+rVV10", "starting_structure": "a calculated one from the Open Quantum Materials Database"}, "ground_state": {"method": "r²SCAN+rVV10", "program": "dft", "energy_above_hull_meV_per_atom": 24, "magnetic_order": "none"}, "run_times": {"this_property": ["r²SCAN+rVV10 single point with band energies (8 atoms, 36 k-points, bands at 39 k-points): 34 s on 4 vCPUs (Intel Xeon).", "r²SCAN+rVV10 single point with band energies, 5 runs (8 atoms, 36 k-points): from 12 s (bands at 266 k-points) to 17 s (bands at 258 k-points) on 16 vCPUs (AMD EPYC), summing to 74 s.", "BoltzTraP2, band interpolation and Boltzmann transport (8 atoms, 4 bands, 753 irreducible k-points): 23 s on 4 vCPUs (AMD EPYC).", "Together these used 24 vCPU-minutes."]}}